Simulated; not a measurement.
{"formula": "C10H8CuN2O6PV", "space_group": "P-1", "property": "band gap", "method": {"name": "HSE06, without phonons or spin–orbit coupling", "program": "dft", "known_error": "In our tests on nine magnetic oxides of copper, HSE06's gap was always wider than the measured one, by 1.4 eV on average."}, "notes": ["Excitations within a partly filled d shell can absorb light far below this gap.", "Coordinates of k are in the reciprocal axes of the conventional cell.", "The remaining notes are on the crystal's structure and ground state.", "r²SCAN binds monovalent Cu in oxides too weakly against divalent Cu and the metal, by about 0.1 eV for each Cu atom in our test against measurement. So it makes Cu₂O unstable against CuO and Cu, though the real one is stable.", "r²SCAN+rVV10 can choose the wrong magnetic order, or give one to a crystal that really has none."], "values": {"band_gap_eV": 3.74, "gap_type": "direct", "valence_top_at": "zone-boundary point k = (0, 0, 0.5)", "conduction_bottom_at": "zone-boundary point k = (0, 0, 0.5)", "least_direct_gap_eV": 3.74, "sizes_of_the_largest_moments_within_atomic_spheres_μB": {"Cu": 0.75}}, "structure": {"cell": {"a": 5.485, "b": 10.099, "c": 11.574, "alpha": 73.31, "beta": 80.01, "gamma": 87.45}, "sites": [["N", "2i", 0.0774, 0.2638, 0.157], ["N", "2i", 0.4039, 0.188, 0.2991], ["H", "2i", 0.0837, 0.4931, 0.6975], ["H", "2i", 0.0803, 0.7759, 0.978], ["H", "2i", 0.1533, 0.4278, 0.4338], ["H", "2i", 0.2565, 0.8575, 0.4783], ["H", "2i", 0.3094, 0.9439, 0.6563], ["H", "2i", 0.3828, 0.4376, 0.842], ["H", "2i", 0.386, 0.5869, 0.9848], ["H", "2i", 0.468, 0.3309, 0.5662], ["Cu", "2i", 0.3315, 0.1187, 0.1656], ["V", "2i", 0.1357, 0.8001, 0.247], ["C", "2i", 0.076, 0.3379, 0.2374], ["C", "2i", 0.0868, 0.7095, 0.9192], ["C", "2i", 0.0883, 0.5534, 0.7609], ["C", "2i", 0.2556, 0.523, 0.8422], ["C", "2i", 0.2567, 0.6035, 0.9212], ["C", "2i", 0.2551, 0.2913, 0.3211], ["C", "2i", 0.2733, 0.3452, 0.417], ["C", "2i", 0.3962, 0.8137, 0.534], ["C", "2i", 0.4249, 0.863, 0.6314], ["C", "2i", 0.4492, 0.2909, 0.4907], ["P", "2i", 0.3273, 0.109, 0.8907], ["O", "2i", 0.1263, 0.2069, 0.8299], ["O", "2i", 0.1225, 0.9361, 0.2967], ["O", "2i", 0.1222, 0.6635, 0.3623], ["O", "2i", 0.2459, 0.0696, 0.0279], ["O", "2i", 0.3661, 0.9878, 0.8372], ["O", "2i", 0.4355, 0.7962, 0.1466]], "relaxed_in": "r²SCAN+rVV10", "starting_structure": "a measured one from the Crystallography Open Database"}, "ground_state": {"method": "r²SCAN+rVV10", "program": "dft", "energy_above_hull_meV_per_atom": 204, "band_gap_eV": 1.97, "magnetic_order": "antiferromagnetic"}, "run_times": {"this_property": ["HSE06 single point with band energies (58 atoms, 16 k-points, bands at 4 k-points, spin-polarised): 99 s on 32 vCPUs (AMD EPYC)."]}}